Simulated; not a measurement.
{"formula": "Sr2SnSeS3", "space_group": "Ama2", "property": "Seebeck coefficient against doping and temperature", "of": {"carriers": "electrons"}, "method": {"name": "Boltzmann equation at a constant relaxation time, on HSE06's bands with spin–orbit coupling, as our own script fitted them to its levels and r²SCAN's", "program": "The DFT code and BoltzTraP2 26.3.1", "known_error": "In our only tests with gaps over 1 eV in r²SCAN, on three oxides and TiCoSb, whose gaps reach 2.2 eV, it fell short of all 14 measured coefficients, typically by a third. Our checks add no k-points between the lines that a note describes, so a value can occasionally be off by several times what they show, above all where many bands cross near an edge, as in a supercell."}, "notes": ["Each mass is that of one parabolic band with as many electrons and the same conductivity or Seebeck coefficient.", "The values without an axis are for grains of all orientations side by side.", "While one sign of carrier conducts, the coefficient depends on how the relaxation time changes with energy, and not on its length. The second set of values has scattering in proportion to the density of states, which in doped crystals missed measurements by more, nearly always falling short, and sometimes had the wrong sign.", "The highest power factor is sought among the dopings of 10¹⁷ to 10²¹ per cm³ that give the coefficient the carriers' own sign, and leave the Fermi level within 0.5 eV of the gap.", "Doping only moves the Fermi level in the static crystal's bands, which is crude at 10²¹ per cm³. Phonon drag and polarons are left out, and whether the crystal can be so doped or so heated isn't calculated.", "The remaining notes are on the crystal's structure and ground state.", "The gap in r²SCAN+rVV10 is typically 20 to 30% too narrow, by our tests."], "structure": {"cell": {"a": 9.982, "b": 10.459, "c": 7.426}, "sites": [["Sr", "4a", 0, 0, 0], ["Sr", "4b", 0.25, 0.1976, 0.4287], ["Sn", "4b", 0.25, 0.2711, 0.9441], ["Se", "4b", 0.25, 0.0567, 0.7784], ["S", "4b", 0.25, 0.4383, 0.7232], ["S", "8c", 0.0549, 0.2684, 0.1337]], "relaxed_in": "r²SCAN+rVV10", "starting_structure": "a calculated one, made by putting other elements into a structure from the Materials Project or the Crystallography Open Database and relaxing it with the learned potential PET-OMat"}, "values": {"net_doping_per_cm3": [1e+18, 1e+19, 1e+20, 1e+21], "seebeck_coefficient_microvolt_per_K": {"300 K": [-377, -190, -64, -39], "600 K": [-492, -299, -142, -62], "900 K": [-592, -396, -216, -85]}, "seebeck_coefficient_with_scattering_by_density_of_states_microvolt_per_K": {"300 K": [-323, -138, -15, 110], "600 K": [-420, -226, -59, 78], "900 K": [-509, -312, -126, 34]}, "seebeck_coefficient_by_axis_microvolt_per_K": {"a": {"300 K": [-376, -188, -61, 5], "600 K": [-484, -290, -128, -24], "900 K": [-575, -379, -196, -54]}, "b": {"300 K": [-376, -189, -64, -69], "600 K": [-498, -306, -155, -88], "900 K": [-608, -412, -234, -105]}, "c": {"300 K": [-379, -192, -65, -32], "600 K": [-493, -300, -140, -56], "900 K": [-591, -395, -214, -81]}}, "conductivity_over_relaxation_time_1e18_per_ohm_m_s": {"300 K": [0.063, 0.6, 4.5, 13], "600 K": [0.044, 0.42, 3.1, 10], "900 K": [0.022, 0.21, 1.8, 8.0]}, "conductivity_over_relaxation_time_by_axis_1e18_per_ohm_m_s": {"a": {"300 K": [0.056, 0.54, 4.0, 8.4], "600 K": [0.038, 0.37, 2.6, 6.8], "900 K": [0.018, 0.18, 1.4, 5.3]}, "b": {"300 K": [0.06, 0.58, 4.3, 16], "600 K": [0.042, 0.41, 3.0, 13], "900 K": [0.022, 0.22, 1.9, 9.6]}, "c": {"300 K": [0.072, 0.69, 5.3, 14], "600 K": [0.051, 0.49, 3.6, 12], "900 K": [0.025, 0.25, 2.1, 9.0]}}, "fermi_level_above_the_conduction_band_bottom_eV": {"300 K": [-0.05, 0.02, 0.15, 0.31], "600 K": [-0.17, -0.05, 0.1, 0.27], "900 K": [-0.35, -0.17, 0.01, 0.23]}, "conductivity_mass_in_electron_masses": {"300 K": [0.45, 0.47, 0.62, 2.2], "600 K": [0.65, 0.67, 0.91, 2.7], "900 K": [1.3, 1.3, 1.6, 3.5]}, "seebeck_mass_in_electron_masses": {"300 K": [0.4, 0.41, 0.47, 1.3], "600 K": [0.49, 0.5, 0.61, 1.1], "900 K": [0.72, 0.72, 0.79, 0.99]}, "highest_power_factor_over_relaxation_time_1e10_W_per_m_K2_s": {"300 K": 2.3, "600 K": 6.2, "900 K": 8.9}, "doping_at_that_power_factor_per_cm3": {"300 K": 2e+19, "600 K": 1e+20, "900 K": 2e+20}, "seebeck_coefficient_at_that_power_factor_microvolt_per_K": {"300 K": -142, "600 K": -138, "900 K": -166}, "gap_of_these_bands_eV": 3.18}, "ground_state": {"method": "r²SCAN+rVV10", "program": "dft", "energy_above_hull_meV_per_atom": 42, "magnetic_order": "none"}, "notes_on_the_results": {"notes": ["The bands are r²SCAN's, corrected by a fit to HSE06's own levels at 37 k-points. Near the edges the fit misses a point that is left out of it by about 3 meV, on average.", "The bands have a gap of 3.18 eV, against a gap of 2.65 eV in r²SCAN with spin–orbit coupling.", "Within 0.3 eV of their bottom, the conduction bands have minima at Γ (one valley) and at the zone-boundary point k = (0, 0.5, 0.5) (2 valleys, 0.26 eV higher). Here k is in the reciprocal axes of the conventional cell. Valleys with a barrier of under 15 meV between them count as one. Where two bands cross, the interpolation can make the crossing look like a valley.", "The sums count the calculated bands' states within 1.2 eV of the band edges, with BoltzTraP2's limit on the Fermi function's argument (fd._FD_XMAX) set to 60. For the second set, our script finds the mean squared velocity at each energy in bins of 0.005 meV, on up to eight randomly shifted k-meshes.", "BoltzTraP2 interpolated the bands from 371 k-points that symmetry leaves distinct, and misses further points near the edges by about 1 meV. The crystal's lattice planes lie up to 10.0 Å apart, so each k-point near a band edge was put on a line of 12 across the zone, at right angles to those planes. As a check, the sums were repeated with lines of half as many, and with a Fourier series that is smoother from one line to the next, each time with other random shifts. That changes the given tables of Seebeck coefficients and conductivities by 1% or less, with a coefficient's size taken as at least 86 μV/K and at most 500."]}, "run_times": {"this_property": ["r²SCAN single point, 2 runs (14 atoms): 14 s (32 k-points) and 28 s (96 k-points) on 4 vCPUs (AMD EPYC).", "r²SCAN single point with band energies (14 atoms, 32 k-points, bands at 54 k-points): 18 s on 16 vCPUs (AMD EPYC).", "r²SCAN single point with band energies (14 atoms, 32 k-points, bands at 18 k-points): 25 s on 4 vCPUs (AMD EPYC).", "r²SCAN+SOC single point with band energies, 5 runs (14 atoms, 32 k-points): from 22 s (bands at 7 k-points) to 2.8 min (bands at 92 k-points) on 16 vCPUs, summing to 4.8 min.", "Gaussian-process model of a hybrid's correction to the bands, 3 runs: 1 to 2 s each on 4 vCPUs (AMD EPYC), summing to 4 s.", "HSE06+SOC single point with band energies, 3 runs (14 atoms, 16 k-points, light settings): from 85 s (bands at 9 k-points) to 1.8 min (bands at 12 k-points) on 32 vCPUs (AMD EPYC), summing to 4.8 min.", "r²SCAN+SOC single point with band energies, 3 runs (14 atoms, 32 k-points): from 2.4 min (bands at 80 k-points) to 2.9 min (bands at 81 k-points) on 16 vCPUs (Intel Xeon), summing to 8.2 min.", "BoltzTraP2, band interpolation and Boltzmann transport, 3 runs (14 atoms, 24 bands): from 16 s (292 irreducible k-points) to 18 s (371 irreducible k-points) on 4 vCPUs (AMD EPYC), summing to 51 s.", "BoltzTraP2, band interpolation and search for valleys (14 atoms, 24 bands, 135 irreducible k-points): 2 s on 4 vCPUs (AMD EPYC).", "Together these used 6.2 vCPU-hours."]}}